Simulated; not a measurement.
{"formula": "RbFe(HPO3)2", "space_group": "P6_3mc", "property": "electronic permittivity and Born charges", "method": {"name": "HSE06 perturbation theory, with the ions held, on the structure from r²SCAN+U (U = 2.5 eV on Fe), in its magnetic order and averaged over that order's domains", "program": "dft", "known_error": "In our tests of HSE06 on 15 magnetic insulators, beside four in which it gave no value or didn't finish, the electronic permittivity was typically 6% from the measured one, and no crystal's mean error was much over 10%, except in two compounds of Eu, whose values were 20 and 51% too high, but no tested crystal was molecular or hydrogen-bonded."}, "notes": ["The indices and the reflectance, at normal incidence, hold well below the gap and above the vibrations, and the polarisability is by Clausius and Mossotti's relation. A single permittivity is a mean over directions, and the single index and the reflectance follow from the mean electronic permittivity. The principal indices are listed lowest first, and the birefringence is their spread.", "Tensors have x along a and y in the plane of a and b, and a Born tensor is that of the atom at its site's listed position, with a row for each direction of the field. An element's sites are numbered in the structure's order.", "The structure's stability wasn't tested in HSE06.", "The remaining notes are on the crystal's structure and ground state.", "In our tests on oxides, the gap in r²SCAN with a U missed measured ones by 0.5 eV on average, and was about as often too wide as too narrow.", "r²SCAN+U can choose the wrong magnetic order, or give one to a crystal that really has none."], "structure": {"cell": {"a": 5.357, "c": 12.729}, "sites": [["Rb", "2b", "1/3", "2/3", 0], ["Fe", "2b", "1/3", "2/3", 0.2948], ["H", "2a", 0, 0, 0.24], ["H", "2b", "1/3", "2/3", 0.5602], ["P", "2a", 0, 0, 0.3492], ["P", "2b", "1/3", "2/3", 0.6705], ["O", "6c", 0.1569, 0.8431, 0.3875], ["O", "6c", 0.4917, 0.5083, 0.7016]], "relaxed_in": "r²SCAN+U (U = 2.5 eV on Fe)", "starting_structure": "a calculated one from the Materials Cloud three-dimensional crystals database, as copied in the data set Massive Atomic Diversity"}, "values": {"electronic_permittivity": 2.81, "refractive_index": 1.68, "principal_refractive_indices": [1.581, 1.721, 1.721], "birefringence": 0.141, "reflectance_below_the_gap": 0.064, "electronic_polarisability_Å3_per_formula_unit": 14.2, "electronic_permittivity_tensor": [[2.96, 0, 0], [0, 2.96, 0], [0, 0, 2.5]], "born_charges_e": [{"site": "Rb", "mean": 1.28, "tensor": [[1.18, 0, 0], [0, 1.18, 0], [0, 0, 1.47]]}, {"site": "Fe", "mean": 3.93, "tensor": [[4.45, 0, 0], [0, 4.45, 0], [0, 0, 2.88]]}, {"site": "H1", "mean": -0.19, "tensor": [[-0.21, 0, 0], [0, -0.21, 0], [0, 0, -0.15]]}, {"site": "H2", "mean": -0.28, "tensor": [[-0.29, 0, 0], [0, -0.29, 0], [0, 0, -0.25]]}, {"site": "P1", "mean": 3.12, "tensor": [[4.0, 0, 0], [0, 4.0, 0], [0, 0, 1.36]]}, {"site": "P2", "mean": 3.43, "tensor": [[4.09, 0, 0], [0, 4.09, 0], [0, 0, 2.11]]}, {"site": "O1", "mean": -1.83, "tensor": [[-2.62, 0.78, 0], [0.78, -1.72, 0], [0.09, -0.05, -1.16]]}, {"site": "O2", "mean": -1.93, "tensor": [[-2.76, 0.91, -0.8], [0.91, -1.72, 0.46], [-0.55, 0.31, -1.31]]}]}, "ground_state": {"method": "r²SCAN+U", "program": "dft", "energy_above_hull_meV_per_atom": 26, "magnetic_order": "antiferromagnetic"}, "run_times": {"this_property": ["HSE06 single point (48 atoms, 8 k-points, spin-polarised): 2.5 min on 16 vCPUs (Intel Xeon).", "HSE06 DFPT permittivity and Born charges with their ground state (48 atoms, 8 k-points, further k-points of its own for the field's response, spin-polarised): 17 min on 32 vCPUs (Intel Xeon).", "Together these used 9.9 vCPU-hours."]}}